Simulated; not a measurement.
{"formula": "Bi2ScO4Cl", "space_group": "P4/mmm", "property": "phonon spectrum", "method": {"name": "harmonic phonons by finite displacements in r²SCAN", "program": "Our DFT code for the forces and phonopy 4.13 for the interpolation, with our own scripts for the force constants and sums", "known_error": "In our tests of r²SCAN, 11 of 136 crystals with a measured structure had an imaginary mode, and in 7 crystals whose lowest mode was at 20i to 73i cm⁻¹, VASP's lay within 9 cm⁻¹ of it."}, "notes": ["The force constants are from frozen waves at 7 distinct wavevectors, on a superlattice that is at least 10 Å across.", "The LO–TO splitting is from Born charges and ε∞ found by perturbation theory in our DFT code with r²SCAN.", "The optical frequencies at Γ are without the shift of the longitudinal modes.", "The zone's boundary is listed only where a wave doubles the cell.", "The dispersion's lines are in the reciprocal axes of the conventional cell, and run from Γ up to the wave that doubles the primitive cell. A point with * is interpolated, which is least sure for the lowest branches, and can make a real mode imaginary. At ζ = 0 the longitudinal modes have their shift for that direction.", "A negative frequency is an imaginary one.", "The vibrations are calculated without spin–orbit coupling, which can shift them with such heavy atoms.", "The remaining notes are on the crystal's structure and ground state.", "With spin–orbit coupling a gap in r²SCAN is usually too narrow, so it needn't be nearer the real one than the gap without."], "caution": "Some of these results are doubtful; see the notes after them.", "structure": {"cell": {"a": 3.765, "c": 8.899}, "sites": [["Bi", "2g", 0, 0, 0.2722], ["Sc", "1c", 0.5, 0.5, 0], ["O", "4i", 0, 0.5, 0.1434], ["Cl", "1d", 0.5, 0.5, 0.5]], "relaxed_in": "r²SCAN", "starting_structure": "a calculated one, made by putting other elements into a structure from the Materials Project or the Crystallography Open Database and relaxing it with the learned potential PET-OMat"}, "values": {"has_imaginary_modes": true, "most_imaginary_frequency_cm-1": -121, "most_imaginary_at": "M", "highest_frequency_cm-1": 628, "optical_frequencies_at_gamma_cm-1": [50, 50, 106, 110, 110, 134, 149, 149, 245, 245, 253, 253, 302, 307, 448, 466, 488, 488, 507, 507, 578], "highest_longitudinal_frequency_at_gamma_cm-1": 593, "frequencies_at_zone_boundary_cm-1": {"M": [-121, 109, 109, 114, 115, 131, 131, 131, 141, 141, 154, 156, 249, 249, 254, 271, 271, 307, 448, 448, 476, 543, 594, 628], "A": [-121, 109, 109, 117, 121, 121, 121, 123, 149, 149, 153, 156, 247, 247, 254, 273, 273, 307, 448, 448, 478, 542, 603, 621], "Z": [27, 27, 41, 41, 48, 110, 110, 116, 149, 149, 178, 244, 244, 253, 253, 302, 308, 466, 488, 488, 508, 508, 568, 578], "X": [75, 77, 88, 96, 102, 103, 121, 145, 148, 151, 186, 238, 250, 349, 371, 374, 387, 413, 439, 478, 491, 512, 520, 571], "R": [76, 77, 95, 95, 99, 106, 121, 142, 143, 148, 186, 241, 250, 349, 371, 376, 388, 412, 441, 477, 491, 511, 522, 570]}, "dispersion_cm-1": {"(ζ, 0, 0)": {"ζ = 0": [0, 0, 0, 50, 50, 106, 110, 124, 134, 149, 155, 245, 253, 253, 302, 307, 410, 448, 466, 488, 488, 507, 578, 593], "ζ = 1/8*": [20, 37, 55, 58, 66, 106, 111, 125, 133, 149, 174, 242, 257, 266, 293, 319, 412, 433, 462, 485, 498, 505, 569, 594], "ζ = 1/4*": [44, 63, 69, 92, 97, 106, 114, 121, 142, 148, 209, 218, 270, 290, 302, 343, 410, 416, 458, 474, 498, 512, 553, 588], "ζ = 3/8*": [69, 74, 75, 102, 105, 106, 119, 136, 148, 148, 194, 239, 247, 329, 346, 363, 395, 415, 455, 471, 486, 519, 532, 577], "ζ = 1/2": [75, 77, 88, 96, 102, 103, 121, 145, 148, 151, 186, 238, 250, 349, 371, 374, 387, 413, 439, 478, 491, 512, 520, 571]}, "(ζ, ζ, 0)": {"ζ = 0": [0, 0, 0, 50, 50, 106, 110, 124, 134, 149, 155, 245, 253, 253, 302, 307, 410, 448, 466, 488, 488, 507, 578, 593], "ζ = 1/8*": [29, 35, 62, 76, 80, 106, 116, 118, 136, 168, 178, 236, 237, 253, 291, 332, 424, 429, 452, 472, 499, 515, 564, 599], "ζ = 1/4*": [61, 69, 77, 96, 108, 109, 119, 127, 140, 196, 205, 218, 220, 227, 260, 337, 407, 415, 431, 459, 476, 543, 559, 607], "ζ = 3/8*": [52, 92, 98, 107, 109, 117, 128, 136, 139, 141, 180, 181, 241, 243, 244, 295, 328, 339, 455, 458, 463, 539, 587, 620], "ζ = 1/2": [-121, 109, 109, 114, 115, 131, 131, 131, 141, 141, 154, 156, 249, 249, 254, 271, 271, 307, 448, 448, 476, 543, 594, 628]}, "(0, 0, ζ)": {"ζ = 0": [0, 0, 0, 50, 50, 110, 110, 134, 149, 149, 172, 245, 245, 253, 253, 302, 308, 466, 488, 488, 507, 507, 568, 578], "ζ = 1/8*": [9, 9, 17, 49, 49, 110, 110, 132, 149, 149, 173, 245, 245, 253, 253, 302, 308, 466, 488, 488, 507, 507, 568, 578], "ζ = 1/4*": [17, 17, 32, 47, 47, 110, 110, 126, 149, 149, 175, 245, 245, 253, 253, 302, 308, 466, 488, 488, 507, 507, 568, 578], "ζ = 3/8*": [24, 24, 43, 43, 43, 110, 110, 119, 149, 149, 178, 244, 244, 253, 253, 302, 308, 466, 488, 488, 508, 508, 568, 578], "ζ = 1/2": [27, 27, 41, 41, 48, 110, 110, 116, 149, 149, 178, 244, 244, 253, 253, 302, 308, 466, 488, 488, 508, 508, 568, 578]}}, "density_of_states": {"bin_width_cm-1": 40, "percent_of_modes": [1, 8, 19, 12, 6, 5, 9, 4, 4, 3, 6, 9, 4, 6, 5, 1], "percent_imaginary": 0.3}, "mean_frequency_cm-1": null, "zero_point_energy_meV_per_atom": null, "vibrational_entropy_J_per_K_mol_atoms": null, "isochoric_heat_capacity_J_per_K_mol_atoms": null}, "ground_state": {"method": "r²SCAN", "program": "our DFT code", "energy_above_hull_meV_per_atom": 19, "magnetic_order": "none"}, "notes_on_the_results": {"notes": ["There are imaginary modes at 2 of the 7 wavevectors that were calculated. The lowest calculated mode is 121i cm⁻¹ at M. It has 100% of its kinetic energy on O, and moves the atoms mostly perpendicular to c. O moves furthest. So the crystal would distort at 0 K, unless zero-point motion prevents it. Heat can make such a structure stable, which harmonic phonons can't show.", "The sums over the modes don't count as values, since they need every mode to be real. With every imaginary mode, which is 0.3% of all, taken as a real one of the same size, the sums over the zone give a mean frequency of 270 cm⁻¹, a zero-point energy of 50.2 meV per atom, and at 298 K an entropy of 26.4 and a heat capacity of 21.0 J/(K·mol of atoms).", "The remaining notes are on the crystal's structure and ground state.", "Without spin–orbit coupling, a wide gap in r²SCAN of an oxide of Bi is typically within about 10% of the measured edge of absorption."]}, "run_times": {"this_property": ["Our DFT code, r²SCAN single point, 9 runs (8 atoms, 256 k-points): 6 to 13 s each on 4 vCPUs (AMD EPYC), summing to 1.8 min.", "Our DFT code, r²SCAN single point, 25 runs: from 15 s to 64 s (both of those: 16 atoms, 128 k-points) on 16 vCPUs (Intel Xeon), summing to 13 min.", "Our DFT code, r²SCAN DFPT permittivity and Born charges with their ground state (8 atoms, 147 k-points, further k-points of its own for the field's response): 13 s on 16 vCPUs (Intel Xeon).", "phonopy, phonon spectrum and thermal properties from given force constants (8 atoms): 1 s on 4 vCPUs (AMD EPYC).", "phonopy, phonon density of states from given force constants (8 atoms): 1 s on 4 vCPUs (AMD EPYC).", "phonopy, phonon dispersion from given force constants (8 atoms): 1 s on 4 vCPUs (AMD EPYC).", "Together these used 3.6 vCPU-hours."]}}